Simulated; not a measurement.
{"formula": "HfVO4", "space_group": "P2/c", "property": "phonon spectrum", "method": {"name": "harmonic phonons by finite displacements in r²SCAN+U", "program": "The DFT code for the forces and phonopy 4.13 for the interpolation, with our own scripts for the force constants and sums", "known_error": "In our tests of r²SCAN on magnetic insulators, mostly with a U, the highest optical frequency at Γ, without any longitudinal shift, was typically 1% from the measured one and at worst 35% (17 crystals), and the entropy, which lacks the spins' part, up to 22% too low (4)."}, "notes": ["The force constants are from frozen waves at 10 distinct wavevectors, on a superlattice that is at least 13 Å across.", "The LO–TO splitting is from Born charges and ε∞ found by perturbation theory with PBEsol+U, on the crystal as relaxed in PBEsol+U, with a U of 2.4 eV on V, so the longitudinal modes and the highest frequency are less sure than the rest.", "The optical frequencies at Γ are without the shift of the longitudinal modes.", "The sums over the modes are given whether or not the crystal survives to each temperature, and leave out anharmonicity, thermal expansion and the spins' part.", "An instability between the calculated wavevectors could be missed, as could a weak one to a uniform strain.", "The Debye temperature is that of a Debye spectrum with the same mean frequency, and can lie far from the usual one, which rests on the sound waves.", "The dispersion's lines are in the reciprocal axes of the conventional cell, and run from Γ up to the wave that doubles the primitive cell. A point with * is interpolated, which is least sure for the lowest branches, and can make a real mode imaginary. At ζ = 0 the longitudinal modes have their shift for that direction.", "Wavevectors q are in the reciprocal axes of the conventional cell.", "The values leave out spin–orbit coupling.", "The remaining notes are on the crystal's structure and ground state.", "r²SCAN+U can choose the wrong magnetic order, or give one to a crystal that really has none.", "A U can give moments to a compound with one d electron that really has none, as it does the metal SrVO₃, and VO₂, whose ions really pair."], "structure": {"cell": {"a": 4.852, "b": 5.116, "c": 5.002, "beta": 96.78}, "sites": [["Hf", "2e", 0, 0.2389, 0.25], ["V", "2f", 0.5, 0.6985, 0.25], ["O", "4g", 0.2365, 0.0789, 0.5948], ["O", "4g", 0.2527, 0.4359, 0.9822]], "relaxed_in": "r²SCAN+U (U = 1 eV on V)", "starting_structure": "a calculated one from the Alexandria database"}, "values": {"has_imaginary_modes": false, "highest_frequency_cm-1": 861, "optical_frequencies_at_gamma_cm-1": [115, 133, 146, 184, 204, 204, 215, 242, 250, 265, 283, 320, 325, 328, 355, 357, 381, 413, 420, 439, 448, 484, 522, 524, 552, 583, 619, 649, 659, 664, 716, 733, 792], "highest_longitudinal_frequency_at_gamma_cm-1": 812, "frequencies_at_zone_boundary_cm-1": {"q = (0, 1/2, 0)": [82, 87, 110, 112, 148, 152, 209, 222, 224, 227, 261, 271, 277, 300, 318, 331, 346, 350, 351, 390, 395, 426, 479, 492, 497, 509, 524, 548, 588, 595, 675, 687, 696, 709, 771, 796], "q = (1/2, 0, 0)": [82, 85, 122, 140, 165, 180, 181, 181, 217, 231, 262, 270, 278, 302, 316, 331, 338, 348, 373, 393, 397, 426, 446, 469, 499, 520, 536, 582, 605, 612, 614, 645, 656, 742, 785, 861], "q = (1/2, 1/2, 1/2)": [102, 102, 114, 114, 140, 140, 223, 223, 280, 280, 299, 299, 301, 301, 316, 316, 367, 367, 389, 389, 447, 447, 480, 480, 505, 505, 513, 513, 573, 573, 635, 635, 722, 722, 769, 769], "q = (0, 0, 1/2)": [104, 104, 104, 104, 150, 150, 209, 209, 252, 252, 262, 262, 295, 295, 307, 307, 350, 350, 392, 392, 407, 407, 440, 440, 520, 520, 557, 557, 593, 593, 685, 685, 718, 718, 763, 763], "q = (1/2, 0, 1/2)": [104, 104, 123, 123, 150, 150, 217, 217, 258, 258, 283, 283, 308, 308, 322, 322, 363, 363, 390, 390, 408, 408, 461, 461, 513, 513, 536, 536, 573, 573, 611, 611, 749, 749, 779, 779], "q = (1/2, 1/2, 0)": [112, 119, 122, 134, 143, 167, 186, 230, 244, 264, 272, 287, 298, 302, 310, 318, 341, 366, 372, 390, 437, 448, 449, 464, 510, 524, 539, 544, 581, 588, 598, 608, 717, 742, 792, 793], "q = (0, 1/2, 1/2)": [115, 115, 124, 124, 192, 192, 224, 224, 233, 233, 261, 261, 288, 288, 315, 315, 370, 370, 383, 383, 436, 436, 476, 476, 484, 484, 535, 535, 541, 541, 666, 666, 714, 714, 792, 792]}, "dispersion_cm-1": {"(ζ, 0, 0)": {"ζ = 0": [0, 0, 0, 115, 133, 146, 190, 204, 215, 218, 250, 265, 283, 286, 320, 325, 355, 356, 381, 390, 413, 420, 439, 448, 484, 522, 524, 561, 583, 649, 659, 664, 716, 733, 792, 813], "ζ = 1/4*": [54, 56, 118, 124, 143, 150, 187, 192, 211, 242, 246, 259, 283, 305, 322, 331, 339, 352, 366, 392, 416, 427, 443, 444, 503, 516, 530, 575, 585, 637, 648, 652, 669, 759, 769, 844], "ζ = 1/2": [82, 85, 122, 140, 165, 180, 181, 181, 217, 231, 262, 270, 278, 302, 316, 331, 338, 348, 373, 393, 397, 426, 446, 469, 499, 520, 536, 582, 605, 612, 614, 645, 656, 742, 785, 861]}, "(0, ζ, 0)": {"ζ = 0": [0, 0, 0, 115, 133, 146, 184, 203, 215, 217, 242, 250, 265, 285, 320, 328, 355, 357, 357, 381, 413, 420, 439, 484, 522, 524, 545, 552, 619, 622, 659, 664, 698, 716, 765, 792], "ζ = 1/4*": [48, 53, 100, 117, 127, 149, 195, 214, 216, 236, 239, 263, 283, 285, 321, 329, 339, 354, 366, 380, 406, 424, 445, 489, 515, 519, 539, 553, 600, 607, 669, 671, 706, 709, 768, 794], "ζ = 1/2": [82, 87, 110, 112, 148, 152, 209, 222, 224, 227, 261, 271, 277, 300, 318, 331, 346, 350, 351, 390, 395, 426, 479, 492, 497, 509, 524, 548, 588, 595, 675, 687, 696, 709, 771, 796]}, "(0, 0, ζ)": {"ζ = 0": [0, 0, 0, 115, 133, 146, 200, 204, 215, 216, 249, 250, 265, 283, 320, 325, 334, 355, 372, 381, 420, 439, 448, 484, 522, 524, 534, 583, 612, 649, 659, 664, 700, 716, 733, 792], "ζ = 1/4*": [57, 59, 113, 121, 136, 140, 201, 204, 218, 240, 257, 261, 263, 296, 317, 323, 343, 364, 368, 383, 407, 427, 439, 473, 518, 527, 547, 572, 602, 607, 670, 693, 708, 714, 742, 783], "ζ = 1/2": [104, 104, 104, 104, 150, 150, 209, 209, 252, 252, 262, 262, 295, 295, 307, 307, 350, 350, 392, 392, 407, 407, 440, 440, 520, 520, 557, 557, 593, 593, 685, 685, 718, 718, 763, 763]}}, "density_of_states": {"bin_width_cm-1": 50, "percent_of_modes": [0, 3, 11, 4, 8, 11, 10, 9, 7, 5, 9, 6, 4, 3, 4, 5, 1, 0]}, "mean_frequency_cm-1": 395, "mean_frequency_by_element_cm-1": {"Hf": 152, "V": 329, "O": 473}, "debye_temperature_of_the_mean_frequency_K": 758, "widest_gap_cm-1": 0, "zero_point_energy_meV_per_atom": 73.5, "vibrational_free_energy_meV_per_atom": {"50 K": 73, "100 K": 72, "200 K": 65, "298 K": 52, "600 K": -25, "1000 K": -182}, "vibrational_entropy_J_per_K_mol_atoms": {"50 K": 0.8, "100 K": 3.4, "200 K": 10.3, "298 K": 16.7, "600 K": 31.3, "1000 K": 43.3}, "isochoric_heat_capacity_J_per_K_mol_atoms": {"50 K": 2.0, "100 K": 6.3, "200 K": 13.9, "298 K": 18.2, "600 K": 22.8, "1000 K": 24.1}, "isochoric_specific_heat_at_298_K_J_per_g_K": 0.372, "mean_on_site_force_constant_N_per_m": {"Hf": 313, "V": 400, "O": 239}, "rms_displacement_along_one_axis_at_298_K_Å": {"Hf": 0.055, "V": 0.056, "O": 0.068}, "rms_displacement_along_one_axis_at_0_K_Å": {"Hf": 0.027, "V": 0.036, "O": 0.052}, "rms_displacement_by_axis_at_298_K_Å": {"Hf": {"a": 0.057, "b": 0.054, "c": 0.054}, "V": {"a": 0.053, "b": 0.057, "c": 0.059}, "O": {"a": 0.068, "b": 0.068, "c": 0.069}}}, "ground_state": {"method": "r²SCAN+U", "program": "dft", "energy_above_hull_meV_per_atom": 13, "magnetic_order": "antiferromagnetic"}, "notes_on_the_results": {"notes": ["The zone's boundary is listed only where a wave doubles the cell. The softest mode there has 77% of its kinetic energy on Hf and 15% on V. Hf moves furthest.", "The spectrum has no gap wider than 6 cm⁻¹.", "The forces are those of its calculated antiferromagnetic order at 0 K."]}, "run_times": {"this_property": ["r²SCAN+U single point, 123 runs (spin-polarised): from 36 s (24 atoms, 128 k-points) to 16 min (96 atoms, 32 k-points) on 16 vCPUs, summing to 8.8 h.", "PBEsol+U single point, 4 runs (24 atoms, spin-polarised): from 12 s (24 k-points, light settings) to 28 s (40 k-points) on 4 vCPUs (AMD EPYC), summing to 73 s.", "PBEsol+U single point (24 atoms, 168 k-points, spin-polarised): 21 s on 16 vCPUs (AMD EPYC).", "PBEsol+U search for the lowest filling of the orbitals, 2 runs (24 atoms, 12 k-points, spin-polarised, light settings): 8 to 23 s each on 4 vCPUs (AMD EPYC).", "PBEsol+U relaxation (24 atoms, 40 k-points, spin-polarised, 6 steps): 19 s on 16 vCPUs (AMD EPYC).", "PBEsol+U single point with band energies, 2 runs (24 atoms, 168 k-points, spin-polarised): 24 s (bands at 19 k-points) and 41 s (bands at 95 k-points) on 16 vCPUs (AMD EPYC).", "PBEsol+U DFPT permittivity and Born charges with their ground state (24 atoms, 90 k-points, 144-point k-mesh for the field's response in a reduced basis, spin-polarised): 9.6 min on 16 vCPUs (AMD EPYC).", "phonopy, phonon spectrum and thermal properties from given force constants (12 atoms): 4 s on 4 vCPUs (AMD EPYC).", "phonopy, phonon density of states from given force constants (12 atoms): 2 s on 4 vCPUs (AMD EPYC).", "phonopy, phonon dispersion from given force constants (12 atoms): 1 s on 4 vCPUs (AMD EPYC).", "Together these used 144 vCPU-hours."]}}